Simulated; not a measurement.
{"formula": "Mn2Rh4GaAl", "space_group": "P4/mmm", "property": "plasma frequency and Fermi velocity", "method": {"name": "r²SCAN", "program": "The DFT code and BoltzTraP2 26.3.1", "known_error": "In our tests on 28 metals, its plasma frequencies missed the measured ones by 13% in the median and were mostly too high, most of all in the magnets Fe and FeSn, at 1.7 and 2.6 times the measured."}, "notes": ["BoltzTraP2 interpolated the bands from 2006 irreducible k-points. The sums over the Fermi surface are at 300 K, without spin–orbit coupling, averaged over magnetic domains. The plasma frequency is Drude's, unscreened. All electrons are taken to have one mean free path λ, which isn't calculated. Correlations that make electrons heavier are left out.", "These are the figures of the magnetic order that is given, and can change much with that order.", "The remaining notes are on the crystal's structure and ground state.", "r²SCAN can give a metal moments that are too large, or that the real one lacks, and can choose the wrong order."], "caution": "The crystal's structure or ground state is in some doubt; see the notes after the results.", "structure": {"cell": {"a": 4.255, "c": 6.022}, "sites": [["Mn", "1a", 0, 0, 0], ["Mn", "1d", 0.5, 0.5, 0.5], ["Rh", "4i", 0, 0.5, 0.2488], ["Ga", "1b", 0, 0, 0.5], ["Al", "1c", 0.5, 0.5, 0]], "relaxed_in": "r²SCAN", "starting_structure": "a calculated one from the Open Quantum Materials Database"}, "values": {"plasma_frequency_eV": 4.02, "rms_fermi_velocity_1e5_m_per_s": 4.27, "resistivity_times_mean_free_path_1e-16_ohm_m2": 14.0, "lowest_plasma_frequency_eV": 3.93, "highest_plasma_frequency_eV": 4.06, "resistivity_times_mean_free_path_along_best_axis_1e-16_ohm_m2": 13.7, "resistivity_times_mean_free_path_along_worst_axis_1e-16_ohm_m2": 14.6}, "ground_state": {"method": "r²SCAN", "program": "dft", "energy_above_hull_meV_per_atom": 0, "magnetic_order": "antiferromagnetic"}, "notes_on_the_results": {"notes": ["The plasma frequency is 4.06 eV in the ab plane and 3.93 along c, with a root mean square of 4.02. On their own k-mesh, these sums have 0.46 states per eV and atom at the Fermi level.", "The resistivity times λ is 13.7 × 10⁻¹⁶ Ω m² in the ab plane and 14.6 along c, with a harmonic mean of 14.0.", "The remaining notes are on the crystal's structure and ground state.", "In its magnetic order, a distortion strains the crystal by up to 0.2%, which is averaged out in the structure that is given."]}, "run_times": {"this_property": ["r²SCAN single point with band energies, 12 runs (16 atoms, 384 k-points, spin-polarised): from 30 s (bands at 100 k-points) to 92 s (bands at 401 k-points) on 16 vCPUs (AMD EPYC), summing to 12 min.", "BoltzTraP2, band interpolation and Boltzmann transport, 4 runs (16 atoms, 16 bands): from 7 s (100 irreducible k-points) to 32 s (2,006 irreducible k-points) on 4 vCPUs (AMD EPYC), summing to 55 s.", "Together these used 3.3 vCPU-hours."]}}